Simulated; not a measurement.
{"title": "Co-reactant's ligand exchange, on θ-TaN(0001), with a full layer of NH in the places of the next N: first TaCl₅ binds at N–H and loses Cl as HCl; and in this step NH₃ replaces the grafted group's Cl with NH₂, releasing HCl", "sort": "co-reactant's ligand exchange", "process": "Steps of this sort occur in a co-reactant's half-cycle of atomic layer deposition. These molecules and this surface are one of many combinations that were calculated for comparison, and need not be a working process.", "equation": "N–TaCl₄* + NH₃ → N–TaCl₃(NH₂)* + HCl", "notation": "A star marks what is bound to the surface. The atoms before a grafted atom count the surface's hydrogens that its ligands have taken, and it may be bonded to more.", "surface": "θ-TaN(0001), with a full layer of NH in the places of the next N, carrying the product of N–H* + TaCl₅ → N–TaCl₄* + HCl. Its Ta atom is bonded to one N of the face's own", "molecules": ["TaCl₅, tantalum pentachloride", "NH₃, ammonia", "HCl, hydrogen chloride"], "series": [{"series": "on several surfaces: first TaCl₅ binds at X–H and loses Cl as HCl; and in this step NH₃ replaces the grafted group's Cl with NH₂, releasing HCl", "what_changes": "the surface", "here": "θ-TaN(0001), with a full layer of NH in the places of the next N"}, {"series": "on θ-TaN(0001), with a full layer of NH in the places of the next N: first TaL₅ binds at N–H and loses L as HL; and in this step NH₃ replaces the grafted group's L with NH₂, releasing HL", "what_changes": "the ligand L", "here": "Cl"}, {"series": "on θ-TaN(0001), with a full layer of NH in the places of the next N: first TaCl₅ binds at N–H and loses Cl as HCl; and in this step HY replaces the grafted group's Cl with Y, releasing HCl", "what_changes": "the molecule HY", "here": "NH₃"}, {"series": "on θ-TaN(0001), with a full layer of NH in the places of the next N: first TaCl₅ binds at N–H and loses Cl as HCl; and in this step NH₃ replaces the grafted group's Cl with NH₂, releasing HCl, with or without a helper, whose own adsorption counts in energies from the gas", "what_changes": "the helping molecule", "here": "none"}], "method": {"slab": "The slab was cut from the bulk crystal, with 7 atomic layers, and Ta outermost on both sides. The lowest 3 are held at the bulk's places. The cell has r²SCAN+rVV10's own lattice constants. θ-TaN has the structure of WC, and isn't the usual hexagonal phase, ε. Barrier films are mostly cubic or amorphous. The full, ordered layer is an idealised ending. For this record DFT relaxed all but the 36 held atoms of the slab's 112 (Ta₄₉N₄₈H₁₁Cl₄), in a periodic cell of 10.15 by 10.15 Å at 120° (0.89 nm²) that is 27.5 Å high.", "dft": "Plane-wave PAW DFT in our DFT code, with a cutoff of 510 eV (around which the plane waves fade out), a 3×3 mesh of k-points shifted from Γ by 0.5 and 0.5 of a step, Gaussian smearing of 0.2 eV and a dipole correction. Each gas is one molecule in a box, at the same cutoff. Structures were converged on r²SCAN+rVV10's own forces, to 0.03 eV/Å unless a doubt says otherwise, by our optimiser, in which a learned potential only chooses the next point. Each energy is then a single point with a search for lower electronic states, magnetic ones included. The values in rev-vdW-DF2 and RPBE are such single points on r²SCAN+rVV10's structures, and not those methods' own minima or saddles. RPBE has no dispersion term, so can put a state that dispersion binds, as it does a large adsorbed molecule, far too high.", "search": "Paths were searched with the potential PET-MAD (PET-MAD-S 1.6, learned from r²SCAN without spin), with D3(BJ) added. From 12 choices of reacting atoms it relaxed 293 poses with the bonds half made, tried to climb from 21 of them to saddles, and drove the bonds from 30 other starts, and found 8 paths, repeats included. The choices were of these sorts: at the grafted Ta, with the molecule's hydrogen going straight to the Cl; at the grafted Ta, with the molecule's proton passed on by an NH bonded to three Ta. A second learned potential made 136 further searches for saddles and relaxed 200 poses of the adsorbed gas. 4 of the lowest paths were then tried in DFT. A path, or another reaction altogether, may exist.", "zero_point_terms": "They are harmonic, from the vibrations of 10 atoms at and around the reacting bonds, with all the others held. Each is for r²SCAN+rVV10's own states, and needn't suit a method whose value is between others.", "warnings": "The optimiser's points go through the program's interface for dynamics, which can warn of a trajectory's energy whenever the search jumps to an unrelated structure. A real change of electronic state at a given structure shows against its single point, and is then listed as a doubt."}, "known_errors": ["This sort of step missed our check against measurements. Against 4 measured apparent activation energies, of silanes with silica's OH and of water with Al–CH₃, with zero-point terms added, r²SCAN+rVV10 was off by 0.27 eV on average (31% of their mean size), and too low in 2. On the same structures the error was 0.26 eV (30%) in HSE06-D3(BJ), 0.28 eV (33%) in rev-vdW-DF2, 0.48 eV (56%) in RPBE. Of 5 differences over 0.3 eV between those cases, r²SCAN+rVV10 had the right sign in 3, and was off by 0.45 eV (55%) on average. One reference was measured in supercritical CO₂, and one is our slope through two measured rates. No barrier of a metal precursor, or on a nitride, was checked. As a rough test of energies, one molecule's ligand exchanges in r²SCAN+rVV10 released this share of a whole cycle's measured heat, which includes the film's condensation: 72% for Al₂O₃.", "In 97 random steps of this kind, searched with one potential, a second search with twice the tries found a path more than 0.1 eV lower, or one with no barrier, in 16, where barriers averaged 0.9 eV. Three slower ones hadn't ended, and neither search can find a mechanism that wasn't among its routes.", "On our structures, mostly of non-metals, VASP's single points repeated 133 of r²SCAN+rVV10's barriers to 0.008 eV on average (1% of their mean size), and 159 reaction energies to 0.012 eV (1%). A finer k-mesh moved such values by under 0.01 eV on average (under 1%), and by 0.17 eV at most.", "Energies are electronic ones, extrapolated to no smearing, with no zero-point, thermal or entropy terms and no spin–orbit coupling. They hold for this slab and coverage, and the slab's size wasn't varied for this case."], "doubts": ["Some of these results are doubtful; see the notes after them."], "reacting_bonds": {"where_the_product's_search_began": "at the grafted Ta, with the molecule's hydrogen going straight to the Cl", "bonds_to_form": ["H114–Cl111", "Ta108–N113"], "bonds_to_break": ["N113–H114"], "bonds_free_to_break_or_stay": ["Ta108–Cl111"]}, "outcome": "No path for this step was found, so the barrier is unknown. One search ended thus: “The search hadn't ended after 143 DFT calculations.” The product is the lowest that a separate search with the potential found, relaxed by DFT.", "values": [{"quantity": "barrier", "definition": "No path was found.", "eV": null}, {"quantity": "adsorption energy", "definition": "The energy of the adsorbed complex less that of the reactants apart. It's negative where the gas binds, before it reacts. Only places near the reacting sites were searched.", "eV": {"r²SCAN+rVV10": -0.59, "rev-vdW-DF2": -0.5, "RPBE": -0.11}, "agreement": "The slab's 2 methods with dispersion agree on the sign, and span 0.09 eV, or 15% of r²SCAN+rVV10's value. RPBE, without dispersion, has the same sign as r²SCAN+rVV10.", "zero_point_term_to_add_eV": {"r²SCAN+rVV10": 0.1}}, {"quantity": "reaction energy", "definition": "The energy of the products apart less that of the reactants apart. It's negative where the step releases energy.", "eV": {"r²SCAN+rVV10": 0.65, "rev-vdW-DF2": 0.63, "RPBE": 0.65}, "agreement": "The slab's 2 methods with dispersion agree on the sign, and span 0.02 eV, or 3% of r²SCAN+rVV10's value. RPBE, without dispersion, has the same sign as r²SCAN+rVV10.", "zero_point_term_to_add_eV": {"r²SCAN+rVV10": -0.08}}], "notes": ["In rev-vdW-DF2 the atoms' moments differ much from r²SCAN+rVV10's in the surface before the step, the adsorbed complex and the surface after the step.", "In RPBE the atoms' moments differ much from r²SCAN+rVV10's in the surface before the step, the adsorbed complex and the surface after the step."], "states": {"about": "All of these are r²SCAN+rVV10's, unless a key names another method. An atom's number is its place in the cell, and a bonded neighbour is any atom within about 1.3 times the sum of the covalent radii, which at a saddle can be a mere contact. Energies count from the surface before the step, with any arriving gas far away. Stiff vibrations are the harmonic ones above 1300 cm⁻¹, of the atoms around the reacting bonds alone. Atoms' moments are Hirshfeld's. Where a molecule has no bound empty level, its LUMO is a state of its box. A d band's centre is taken from 10 eV below the Fermi level to 5 eV above. The dipole is the whole cell's, and is positive where its positive end is on top.", "in_order": [{"state": "the surface before the step", "is": "a minimum", "lengths_Å": {"Ta108–Cl111": 2.38}, "bonded_neighbours_Å": {"Ta108": "N85 1.87, Cl109 2.36, Cl110 2.36, Cl112 2.37, Cl111 2.38", "Cl111": "Ta108 2.38"}, "bader_charges_e": {"Ta108": 2.53, "Cl111": -0.61}, "moments_muB": {"cell": -0.03, "Ta108": 0.0, "Cl111": 0.0}, "work_function_eV": 5.02, "d_band_centres_from_the_fermi_level_eV": {"Ta108": -0.03}, "dipole_e_Å": 0.11}, {"state": "the arriving gas", "is": "a molecule of NH₃", "lengths_Å": {"N113–H114": 1.01}, "stiff_vibrations_per_cm": [1669, 1671, 3472, 3592, 3593], "bonded_neighbours_Å": {"N113": "H115 1.01, H114 1.01, H116 1.01", "H114": "N113 1.01"}, "bader_charges_e": {"N113": -1.05, "H114": 0.35}, "homo_lumo_gap_eV": {"r²SCAN+rVV10": 6.23}}, {"state": "the adsorbed complex", "is": "a minimum off the path, the lowest that was found with the gas whole, which may lie at another site", "energy_eV": -0.59, "lengths_Å": {"N113–H114": 1.01, "N113–Ta108": 2.54, "N113–Cl109": 2.95}, "stiff_vibrations_per_cm": [1639, 1652, 3459, 3586, 3593], "bonded_neighbours_Å": {"Ta108": "N85 1.89, N113 2.54, Cl112 2.39, Cl109 2.40, Cl110 2.40, Cl111 2.40", "Cl109": "Ta108 2.40", "N113": "H114 1.01, H115 1.01, H116 1.01, Ta108 2.54", "H114": "N113 1.01"}, "bader_charges_e": {"Ta108": 2.58, "Cl109": -0.62, "N113": -1.1, "H114": 0.39, "sum over the atoms from the gas": 0.07}, "moments_muB": {"cell": -0.03, "Ta108": 0.0, "Cl109": 0.0, "N113": 0.0, "H114": 0.0}, "work_function_eV": 3.7, "dipole_e_Å": 0.76}, {"state": "the surface after the step", "is": "a minimum", "lengths_Å": {"Ta108–N113": 2.01}, "stiff_vibrations_per_cm": [1535, 3521, 3617], "bonded_neighbours_Å": {"Ta108": "N85 1.89, N113 2.01, Cl109 2.38, Cl112 2.38, Cl110 2.40", "N113": "H115 1.01, H116 1.01, Ta108 2.01"}, "bader_charges_e": {"Ta108": 2.58, "N113": -1.27}, "moments_muB": {"cell": 0.07, "Ta108": 0.0, "N113": 0.0}, "work_function_eV": 4.48, "dipole_e_Å": 0.37}, {"state": "the leaving gas", "is": "a molecule of HCl", "lengths_Å": {"H114–Cl111": 1.28}, "stiff_vibrations_per_cm": [2972], "bonded_neighbours_Å": {"Cl111": "H114 1.28", "H114": "Cl111 1.28"}, "bader_charges_e": {"Cl111": -0.29, "H114": 0.29}, "homo_lumo_gap_eV": {"r²SCAN+rVV10": 7.77}}]}, "structures": {"about": "Positions in Å of the reacting groups and the atoms that hold them, with the vacuum along +z. The slab is periodic in its plane, so two bonded atoms may be printed a cell apart. The minima and saddles are r²SCAN+rVV10's.", "the surface before the step": "N85 -1.70 5.86 16.10; Ta108 -1.72 5.83 17.97; Cl109 0.15 4.67 18.84; Cl110 -3.60 6.97 18.83; Cl111 -2.89 3.89 18.70; Cl112 -0.55 7.76 18.69", "the surface after the step": "N85 -1.70 5.84 16.06; Ta108 -1.76 5.99 17.94; Cl109 -0.58 4.07 18.69; Cl110 -3.06 7.84 18.72; Cl112 0.06 7.23 18.87; N113 -3.37 4.98 18.59; H115 -4.05 5.42 19.18; H116 -3.30 3.99 18.81"}, "notes_on_the_results": {"doubts": ["The program warned of the electronic state or energy of the surface before the step (unconfirmed state)."]}, "run_times": ["search for the lowest product with the learned potential PET-MAD and D3(BJ), 2 runs (114 to 116 atoms): 273 to 321 s each on 16 vCPUs (AMD EPYC).", "first guesses at the step's saddles with the learned potential PET-MAD and D3(BJ), 3 runs (114 to 116 atoms): 328 to 387 s each on 16 vCPUs (AMD EPYC).", "relaxations with a learned potential, and not DFT, 4 runs (112 to 116 atoms): 20 to 42 s each on one shared H100.", "checks of the proposed structures with the learned potential PET-MAD and D3(BJ), 4 runs (114 to 116 atoms): 18 to 233 s each on 8 vCPUs (AMD EPYC, Intel Xeon).", "r²SCAN+rVV10 relaxation in our DFT code, with the learned potential PET-MAD choosing the steps, 5 runs (108 to 112 atoms): 125 to 5,513 s each on 16 vCPUs (AMD EPYC).", "r²SCAN+rVV10 single point in our DFT code, with a search for lower electronic states, 5 runs (108 to 112 atoms): 4,977 to 8,436 s each on 16 vCPUs (AMD EPYC, Intel Xeon).", "r²SCAN+rVV10 relaxation of a molecule in our DFT code, with the learned potential PET-MAD choosing the steps, 3 runs (2 to 6 atoms): 12 to 18 s each on 8 vCPUs (AMD EPYC).", "r²SCAN+rVV10 single point of a molecule in our DFT code, with a search for lower electronic states, 3 runs (2 to 6 atoms): 14 to 31 s each on 8 vCPUs (AMD EPYC, AMD EPYC 9755).", "search for the step's paths with the learned potential PET-MAD and D3(BJ), 2 runs (116 atoms): 5,112 to 12,139 s each on 16 vCPUs (AMD EPYC, Intel Xeon).", "searches for saddles and their ends with a learned potential, and not DFT, 6 runs (116 atoms): 12 to 726 s each on one shared H100.", "turning groups about their bonds, with no energies, 2 runs: 2 s each on 4 vCPUs (AMD EPYC).", "r²SCAN+rVV10 relaxation in our DFT code, with the learned potential PET-MAD choosing the steps, 12 runs (112 to 116 atoms): 2,011 to 9,651 s each on 32 vCPUs (AMD EPYC, Intel Xeon).", "r²SCAN+rVV10 single point in our DFT code, with a search for lower electronic states, 12 runs (112 to 116 atoms): 2,925 to 8,778 s each on 32 vCPUs (AMD EPYC, Intel Xeon).", "r²SCAN+rVV10 search for saddles and their ends in our DFT code, with the learned potential PET-MAD choosing the steps, 2 runs (116 atoms): 55,724 to 56,860 s each on 32 vCPUs (Intel Xeon).", "rev-vdW-DF2 single point of a molecule in our DFT code, with a search for lower electronic states, 2 runs (2 to 4 atoms): 11 to 68 s each on 8 vCPUs (AMD EPYC, Intel Xeon).", "RPBE single point of a molecule in our DFT code, with a search for lower electronic states, 2 runs (2 to 4 atoms): 7 to 40 s each on 8 vCPUs (AMD EPYC, Intel Xeon).", "rev-vdW-DF2 single point in our DFT code, with a search for lower electronic states, 4 runs (112 to 116 atoms): 301 to 412 s each on 32 vCPUs (AMD EPYC).", "RPBE single point in our DFT code, with a search for lower electronic states, 4 runs (112 to 116 atoms): 481 to 2,378 s each on 32 vCPUs (AMD EPYC, Intel Xeon).", "r²SCAN+rVV10 force constants by finite differences in our DFT code, 4 runs (112 to 116 atoms): 4,448 to 8,045 s each on 32 vCPUs (AMD EPYC, Intel Xeon).", "r²SCAN+rVV10 force constants by finite differences in our DFT code, 2 runs (2 to 4 atoms): 47 to 155 s each on 8 vCPUs (AMD EPYC, Intel Xeon)."]}